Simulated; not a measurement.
{"material": "amorphous SiO₂/largely crystalline HfO₂ with an oxide layer of Cs, at 3.6×10¹⁴ cations/cm²", "family": "thinner and thicker dipole layers between amorphous silica and largely crystalline hafnia", "design": {"dopant": "Cs", "codopant": null, "share": 50, "cations": 4}, "added_cations_1e14_per_cm2": {"Cs": 3.63}, "method": "Learned potentials made this structure. NEP89 quenched the two films, and PET-MAD relaxed them, and then, with every mass set to 25 u, melted the middle of the stack at 5000 K, held it at 3200 K for 4.5 ps, cooled it to 1400 K in 9 ps and then to 100 K, and relaxed it. r²SCAN at 500 eV (PAW, Γ point, dipole correction) then relaxed it for up to 12 steps, towards 0.12 eV/Å. Atoms tagged 0 stayed where the potentials put them, and those tagged 2 moved as one body. The undoped stacks' and crystalline oxides' values were calculated beforehand in the DFT code, with the same PAW files. A threshold shift is the vacuum step of a blank, which is the same stack with a layer of HfO₂, less this stack's. The blank's layer has as many cations as this one. What HSE06 adds to the blank is taken from a blank with eight. No cell was tested for whether bonds still join the silica to the hafnia.", "check_against_measurements": "At this dose the method failed its check. With La, Al and Y, mean shifts from the blank were 0.165 V off, where predicting no shift gives 0.166, though the three came out in the measured order. From the stack with no layer, which wasn't the check's zero, they were 0.05 V off. The measured values were interpolated or scaled from other doses, and the other elements and quantities are unchecked at this one. No measured shift was compared for Cs.", "limits": "There is no silicon channel, gate metal or fixed charge, and the layer was put at the interface by hand. The potentials have no explicit long-range electrostatics. PET-MAD's energies favour large dipoles more than r²SCAN's do, so it probably exaggerates differences between layers. The slab's free faces can set its gap. The melt's height is fixed by an assumed volume for each oxide, which the added thickness mostly repeats.", "note": "This is one small glass. Its step scatters from glass to glass by 0.6 to 1.2 V, depending on the layer, so only the mean of many is a prediction. A state's shares are as the DFT code divides it among the atoms, and another division would give other shares.", "zero_of_the_shifts": "The blank only adds HfO₂ to HfO₂, which should shift nothing, yet its vacuum step lies 0.21 ± 0.05 V from that of the stack with no layer, for an unknown cause. So the zero of these shifts is unsure by about that much, and those from the blank were mostly more negative than the measured ones.", "threshold_shift_of_all_cells_V": {"mean": -1.535, "standard_error": 0.116, "cells": 126, "mean_from_the_stack_with_no_layer": -1.317}, "r2SCAN": {"vacuum_step_hafnia_less_silica_eV": 0.583, "slab_gap_eV": 3.697, "highest_filled_state_shares": {"O": 0.96, "Si": 0.0, "Hf": 0.04, "Cs": 0.0}, "lowest_empty_state_shares": {"O": 0.69, "Si": 0.2, "Hf": 0.03, "Cs": 0.07}, "threshold_shift_V": -1.57, "largest_force_left_eV_per_angstrom": 0.087, "dopants": {"Cs": {"effective_coordination_number": 6.28, "oxygen_bond_angstrom": 3.156, "share_of_its_oxygens_on_Si": 0.48, "share_of_its_oxygens_on_Hf": 0.61}}, "Si_O_Si_bridges": 46, "oxygens_on_one_Si": 4, "O_O_bonds": 0}, "structure_from_the_learned_potentials": {"cell_angstrom": [10.5, 10.5, 29.0], "elements": "O O O O O O Si O O O O Si O Si O O O O O O Si Si O O O Si O O Si Si O O Si O O O Si Si O O O Si O Si O Si O O O O O Si Si Si O O Si Si O Si O Si O Si O O O Si O O O Si O O O Hf O O O Hf Hf Hf O O O Hf Hf O O O O O O O O O O O Hf O O Hf O Hf O Hf O O Hf Hf O O Hf O O Hf Hf Hf O O O O O Hf Hf Hf O O O O O O Hf O O O Hf Hf O O Hf Hf O O Cs Cs O O Cs Cs", "tags": "100011010110110101000100011010111101001101001011100110001101101100100010121122221211212212122221111112212112212121122112222121111212211211122212111111", "positions_angstrom": [[0.18, 5.646, 12.729], [0.661, 9.747, 8.396], [6.392, 0.08, 6.132], [7.056, 6.276, 8.021], [9.291, 1.382, 12.047], [6.653, 4.35, 9.918], [3.548, 4.322, 8.643], [1.143, 0.466, 12.846], [1.014, 5.761, 5.773], [1.824, 9.299, 10.917], [6.279, 8.238, 13.239], [2.032, 4.522, 6.072], [4.542, 6.738, 11.922], [6.638, 9.224, 10.126], [0.21, 8.219, 6.278], [8.67, 2.017, 9.643], [8.786, 9.761, 7.121], [3.716, 5.349, 9.872], [6.623, 9.384, 8.546], [3.448, 2.837, 9.29], [7.683, 5.137, 8.952], [5.618, 7.926, 11.79], [4.848, 4.446, 7.674], [6.923, 8.059, 6.196], [3.56, 4.6, 5.42], [10.306, 6.12, 9.733], [5.095, 4.147, 11.924], [0.083, 6.417, 8.185], [1.557, 10.281, 9.668], [8.781, 2.547, 8.146], [6.842, 7.682, 10.688], [2.632, 4.911, 12.225], [1.873, 9.454, 12.558], [3.196, 9.339, 13.369], [0.452, 0.403, 6.018], [0.81, 3.042, 12.202], [10.4, 6.648, 6.575], [6.131, 1.59, 6.699], [0.77, 4.901, 10.272], [8.851, 7.557, 12.932], [1.228, 3.154, 5.623], [1.076, 4.606, 11.835], [7.602, 1.926, 7.258], [0.953, 1.858, 6.584], [0.007, 7.357, 10.765], [5.069, 4.354, 6.067], [8.773, 5.74, 9.964], [5.226, 9.349, 11.018], [6.764, 2.149, 11.403], [2.431, 1.623, 7.194], [10.278, 2.245, 7.638], [0.398, 1.494, 11.829], [8.09, 1.324, 10.964], [3.51, 1.493, 8.386], [5.62, 2.829, 5.747], [5.017, 1.381, 7.852], [7.622, 7.628, 13.994], [6.633, 3.794, 11.458], [8.871, 6.285, 6.088], [4.022, 5.271, 11.457], [0.815, 1.103, 10.31], [7.275, 6.494, 6.43], [7.76, 4.321, 12.439], [10.319, 7.23, 12.377], [2.263, 4.556, 7.684], [8.531, 4.134, 8.014], [7.703, 10.278, 10.736], [10.399, 9.663, 6.951], [6.222, 5.468, 5.675], [3.064, 0.186, 9.195], [0.822, 8.276, 13.083], [7.186, 9.444, 7.01], [7.98, 8.623, 15.212], [4.011, 10.201, 23.567], [2.737, 1.006, 17.292], [9.546, 4.594, 17.322], [9.247, 2.554, 21.566], [7.507, 7.761, 23.522], [7.513, 10.204, 23.57], [5.758, 3.802, 23.15], [5.868, 6.516, 19.26], [7.51, 1.143, 22.045], [0.864, 3.93, 18.307], [8.492, 9.329, 18.67], [4.008, 2.508, 23.517], [9.472, 7.659, 19.372], [4.013, 6.388, 22.044], [9.26, 0.024, 21.756], [0.595, 8.861, 19.003], [4.007, 4.951, 23.575], [9.984, 4.388, 15.386], [2.253, 2.548, 21.564], [0.513, 4.948, 23.58], [9.255, 7.802, 21.564], [5.762, 0.025, 21.752], [9.455, 6.499, 17.775], [7.323, 2.624, 14.748], [6.256, 7.562, 17.676], [2.246, 5.075, 19.312], [3.886, 6.374, 19.967], [3.416, 3.497, 19.076], [5.762, 9.053, 23.142], [5.756, 2.551, 21.562], [2.276, 7.996, 19.405], [7.508, 4.953, 23.579], [7.24, 2.47, 16.724], [7.664, 4.474, 16.472], [0.503, 2.506, 23.52], [9.257, 3.803, 23.154], [4.352, 0.257, 18.02], [5.762, 5.272, 21.76], [7.304, 1.419, 19.823], [7.51, 6.391, 22.05], [4.183, 1.154, 19.84], [5.532, 9.997, 16.575], [2.264, 9.05, 23.142], [0.514, 6.385, 22.047], [7.256, 9.169, 16.985], [0.132, 1.415, 17.472], [2.269, 7.797, 21.558], [7.502, 2.51, 23.522], [4.017, 7.759, 23.515], [9.261, 5.276, 21.767], [1.57, 1.99, 18.626], [4.01, 1.139, 22.042], [9.054, 0.97, 18.84], [0.67, 6.395, 19.992], [5.982, 4.617, 18.906], [0.359, 1.144, 19.94], [0.518, 7.756, 23.514], [8.651, 2.933, 18.154], [2.262, 5.27, 21.757], [9.261, 9.054, 23.147], [5.509, 2.073, 17.618], [7.688, 6.643, 19.972], [0.511, 10.197, 23.573], [8.181, 4.403, 14.457], [5.435, 2.819, 19.511], [3.756, 9.018, 18.702], [2.258, 0.022, 21.754], [0.509, 1.138, 22.047], [2.259, 3.802, 23.15], [8.039, 0.637, 16.985], [5.763, 7.8, 21.558], [5.338, 0.655, 13.64], [2.025, 2.932, 15.063], [7.234, 6.167, 14.481], [2.342, 6.516, 17.988], [4.104, 7.301, 15.453], [0.568, 9.438, 16.006]]}, "structure_after_r2SCAN": {"cell_angstrom": [10.5, 10.5, 29.0], "elements": "O O O O O O Si O O O O Si O Si O O O O O O Si Si O O O Si O O Si Si O O Si O O O Si Si O O O Si O Si O Si O O O O O Si Si Si O O Si Si O Si O Si O Si O O O Si O O O Si O O O Hf O O O Hf Hf Hf O O O Hf Hf O O O O O O O O O O O Hf O O Hf O Hf O Hf O O Hf Hf O O Hf O O Hf Hf Hf O O O O O Hf Hf Hf O O O O O O Hf O O O Hf Hf O O Hf Hf O O Cs Cs O O Cs Cs", "tags": "100011010110110101000100011010111101001101001011100110001101101100100010121122221211212212122221111112212112212121122112222121111212211211122212111111", "positions_angstrom": [[0.189, 5.698, 12.744], [0.661, 9.747, 8.396], [6.392, 0.08, 6.132], [7.056, 6.276, 8.021], [9.298, 1.371, 12.032], [6.646, 4.34, 9.898], [3.548, 4.322, 8.643], [1.178, 0.499, 12.808], [1.014, 5.761, 5.773], [1.762, 9.285, 10.89], [6.202, 8.315, 13.211], [2.032, 4.522, 6.072], [4.498, 6.76, 11.89], [6.615, 9.236, 10.13], [0.21, 8.219, 6.278], [8.662, 2.013, 9.639], [8.786, 9.761, 7.121], [3.7, 5.362, 9.856], [6.623, 9.384, 8.546], [3.448, 2.837, 9.29], [7.683, 5.137, 8.952], [5.547, 7.969, 11.777], [4.848, 4.446, 7.674], [6.923, 8.059, 6.196], [3.56, 4.6, 5.42], [10.283, 6.157, 9.746], [5.069, 4.153, 11.894], [0.083, 6.417, 8.185], [1.548, 10.297, 9.666], [8.781, 2.547, 8.146], [6.794, 7.699, 10.695], [2.619, 4.919, 12.218], [1.806, 9.445, 12.532], [3.155, 9.225, 13.273], [0.452, 0.403, 6.018], [0.779, 3.077, 12.176], [10.4, 6.648, 6.575], [6.131, 1.59, 6.699], [0.763, 4.96, 10.282], [8.754, 7.498, 13.014], [1.228, 3.154, 5.623], [1.056, 4.647, 11.846], [7.602, 1.926, 7.258], [0.953, 1.858, 6.584], [-0.104, 7.397, 10.787], [5.069, 4.354, 6.067], [8.756, 5.745, 9.964], [5.181, 9.38, 10.968], [6.742, 2.141, 11.386], [2.431, 1.623, 7.194], [10.278, 2.245, 7.638], [0.402, 1.522, 11.81], [8.079, 1.324, 10.966], [3.51, 1.493, 8.386], [5.62, 2.829, 5.747], [5.017, 1.381, 7.852], [7.465, 7.61, 14.016], [6.607, 3.788, 11.442], [8.871, 6.285, 6.088], [4.0, 5.286, 11.447], [0.826, 1.137, 10.285], [7.275, 6.494, 6.43], [7.719, 4.312, 12.436], [10.218, 7.253, 12.408], [2.263, 4.556, 7.684], [8.531, 4.134, 8.014], [7.692, 10.278, 10.732], [10.399, 9.663, 6.951], [6.222, 5.468, 5.675], [3.064, 0.186, 9.195], [0.676, 8.366, 13.073], [7.186, 9.444, 7.01], [7.784, 8.574, 15.265], [3.667, 10.163, 23.563], [2.424, 1.0, 17.262], [9.231, 4.569, 17.356], [8.903, 2.516, 21.561], [7.163, 7.722, 23.517], [7.169, 10.165, 23.566], [5.414, 3.764, 23.145], [5.526, 6.524, 19.268], [7.166, 1.105, 22.04], [0.531, 3.907, 18.307], [8.167, 9.304, 18.676], [3.664, 2.47, 23.512], [9.132, 7.626, 19.387], [3.669, 6.35, 22.039], [8.916, -0.014, 21.752], [0.264, 8.816, 18.997], [3.664, 4.913, 23.571], [9.699, 4.37, 15.41], [1.909, 2.51, 21.56], [0.169, 4.91, 23.575], [8.911, 7.764, 21.56], [5.418, -0.013, 21.748], [9.122, 6.469, 17.789], [7.007, 2.624, 14.767], [5.941, 7.564, 17.682], [1.899, 5.062, 19.313], [3.531, 6.367, 19.96], [3.055, 3.469, 19.061], [5.419, 9.015, 23.138], [5.412, 2.513, 21.557], [1.95, 7.968, 19.401], [7.164, 4.914, 23.575], [6.928, 2.455, 16.762], [7.361, 4.474, 16.484], [0.159, 2.468, 23.516], [8.913, 3.764, 23.15], [4.029, 0.253, 17.997], [5.418, 5.234, 21.755], [6.968, 1.374, 19.816], [7.166, 6.353, 22.045], [3.836, 1.131, 19.818], [5.241, 9.994, 16.568], [1.92, 9.012, 23.138], [0.17, 6.347, 22.043], [6.963, 9.162, 16.991], [-0.194, 1.415, 17.473], [1.925, 7.759, 21.553], [7.159, 2.471, 23.518], [3.673, 7.72, 23.511], [8.917, 5.237, 21.763], [1.247, 1.962, 18.635], [3.666, 1.101, 22.038], [8.724, 0.945, 18.872], [0.328, 6.362, 19.981], [5.588, 4.626, 18.89], [0.032, 1.117, 19.936], [0.174, 7.718, 23.51], [8.316, 2.923, 18.187], [1.918, 5.232, 21.753], [8.917, 9.016, 23.143], [5.183, 2.077, 17.626], [7.345, 6.605, 19.966], [0.167, 10.159, 23.568], [7.903, 4.38, 14.508], [5.064, 2.823, 19.521], [3.388, 9.02, 18.653], [1.914, -0.016, 21.749], [0.165, 1.1, 22.042], [1.915, 3.763, 23.145], [7.729, 0.629, 16.987], [5.419, 7.762, 21.553], [5.096, 0.718, 13.617], [1.779, 3.042, 15.192], [6.965, 6.157, 14.423], [2.011, 6.483, 17.966], [3.846, 7.292, 15.5], [0.25, 9.459, 16.032]]}, "run_times": ["melt and quench of 2 cells with the learned potential PET-MAD, 64 runs (150 atoms): 2,106 to 4,467 s each on 4 vCPUs (AMD EPYC, Intel Xeon).", "r²SCAN relaxation, 127 runs (150 atoms): 109 to 1,030 s each on 16 vCPUs (AMD EPYC, Intel Xeon).", "HSE06 single point, 4 runs (150 atoms): 405 to 669 s each on 16 vCPUs (AMD EPYC, Intel Xeon)."]}